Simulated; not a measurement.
{"formula": "In2Te3", "space_group": "Imm2", "property": "quasiparticle band gap", "method": {"name": "G₀W₀ from r²SCAN, without phonons or spin–orbit coupling, but for the values that name the coupling", "program": "dft", "known_error": "In our tests on 16 semiconductors with heavy atoms, none an oxide, G₀W₀ from r²SCAN missed the measured band gap by 0.2 eV on average without spin–orbit coupling, and by 0.13 with it."}, "notes": ["For the gap with spin–orbit coupling, each band edge is moved as the coupling moves it in r²SCAN.", "The DFT code gives the quasiparticle levels, and our own scripts extrapolate them in plane waves and k-points and interpolate them onto a denser mesh of k-points.", "Coordinates of k are in the reciprocal axes of the conventional cell."], "caution": "Some of these results are doubtful; see the notes after them.", "structure": {"cell": {"a": 4.377, "b": 13.178, "c": 6.247}, "sites": [["In", "4d", 0, 0.16, 0], ["Te", "2a", 0, 0, 0.2784], ["Te", "4d", 0, 0.3502, 0.2085]], "relaxed_in": "r²SCAN+rVV10", "starting_structure": "a calculated one from the Materials Project"}, "values": {"band_gap_eV": 1.13, "gap_type": "indirect, but nearly direct", "valence_top_at": "zone-boundary point k = (0, 1, 0)", "conduction_bottom_at": "Γ", "least_direct_gap_eV": 1.17, "least_direct_gap_at": "Γ", "numerical_error_eV": 0.06, "quasiparticle_weight_at_valence_top": 0.74, "quasiparticle_weight_at_conduction_bottom": 0.78, "gap_between_the_same_states_in_r²SCAN_eV": 0.58, "gap_between_the_same_states_with_bare_exchange_eV": 5.9, "band_gap_with_spin_orbit_eV": 1.09, "gap_type_with_spin_orbit": "direct, or nearly so", "valence_top_with_spin_orbit_at": "Γ", "least_direct_gap_with_spin_orbit_eV": 1.09}, "measured": ["Measured on In2Te3 (sphalerite, high-temperature, F-43m): band gap 1.0 eV (298 K, approximate).", "Measured on In2Te3 (α, F-43m): band gap 1.12 eV (300 K, electrical).", "Measured on In2Te3 (F-43m): band gap 1.2 eV.", "Measured on In2Te3 (F-43m): smallest direct gap 1.14 eV (298 K)."], "ground_state": {"method": "r²SCAN+rVV10", "program": "dft", "energy_above_hull_meV_per_atom": 9, "band_gap_eV": 0.56, "band_gap_with_spin_orbit_eV": 0.53, "magnetic_order": "none"}, "notes_on_the_results": {"notes": ["G₀W₀ starts from r²SCAN without rVV10, whose gap on this structure is 0.58 eV.", "Other k-points, in another valley or along a flat band, lie so near an edge in energy that whether the gap is direct is too close to tell. Taken at face value, the valence band is 0.05 eV lower at Γ than at the zone-boundary point k = (0, 1, 0).", "On 72 k-points, with the screening and the empty bands cut off at 100 eV, G₀W₀'s gap is an unconverged 1.09 eV. Extrapolating the mesh, from 32 and 72 points, changes that by +0.04 eV. Extrapolating the basis, by runs with harder PAW files and cutoffs of up to 260 eV on a coarser mesh, and by a remainder that is fitted to higher cutoffs in small cells, changes it by +0.01 eV. The numerical error is about ±0.06 eV, mostly from the basis.", "The remaining notes are on the crystal's structure and ground state.", "The crystal lies 9 meV per atom above another structure of this formula, one from our own calculations in space group Cc."]}, "run_times": {"this_property": ["G₀W₀@r²SCAN quasiparticle energies with their ground state, 5 runs (5 atoms): from 10 s (4 k-points, 446 bands, 100 eV screening cutoff) to 60 s (4 k-points, 1,760 bands, 260 eV screening cutoff) on 4 vCPUs (AMD EPYC), summing to 2.4 min.", "G₀W₀@r²SCAN quasiparticle energies with their ground state (5 atoms, 72 k-points, 446 bands, 100 eV screening cutoff): 28 s on 16 vCPUs (AMD EPYC).", "r²SCAN+rVV10 single point with band energies, 2 runs (5 atoms, 135 k-points): 11 s (bands at 21 k-points) and 11 s (bands at 2 k-points) on 4 vCPUs (AMD EPYC).", "r²SCAN single point, 2 runs (5 atoms): 4 s (48 k-points) and 10 s (192 k-points) on 4 vCPUs (AMD EPYC).", "r²SCAN single point with band energies, 2 runs (5 atoms, 135 k-points): 8 s (bands at 15 k-points) and 11 s (bands at 110 k-points) on 4 vCPUs (AMD EPYC).", "r²SCAN+SOC single point with band energies (5 atoms, 72 k-points, with a search for the band edges over many further k-points): 11 s on 16 vCPUs (AMD EPYC).", "r²SCAN single point with band energies (5 atoms, 135 k-points, bands at 2 k-points): 10 s on 4 vCPUs (AMD EPYC).", "Together these used 24 vCPU-minutes."]}}